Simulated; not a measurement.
{"formula": "LaHf2Sn", "space_group": "Cmcm", "property": "electric field gradients and quadrupole couplings", "method": {"name": "r²SCAN", "program": "dft", "known_error": "In our tests on 74 crystals, none a known magnet or with a U, 83 quadrupole couplings lay typically 10% from the measured ones, but small ones can be far off, and in four salts with nearly degenerate d orbitals Fe's Mössbauer splittings were mostly 1.6 to 3 times too large."}, "notes": ["The gradients are for atoms at rest. Vzz is the tensor's principal value of largest size. A coupling is the size of eQVzz/h, for the isotope's tabulated quadrupole moment Q (Stone, IAEA, INDC(NDS)-0833, 2021). A site's number counts its element's sites in the structure's order.", "Spin–orbit coupling is left out, which can move the gradients at and beside Hf and Sn. In our tests it moved some heavy elements' by next to nothing, and Bi's in Bi₂Se₃ by over half.", "The gradients are those of the magnetic state, whose order, uneven filling of the orbitals or slight distortion can give a site a gradient or an asymmetry that the structure's symmetry forbids. Where it makes a site's atoms differ, the largest is given. An NQR line leaves out the hyperfine field of that order, which would split it.", "The remaining notes are on the crystal's structure and ground state.", "r²SCAN can give a metal moments that are too large, or that the real one lacks, and can choose the wrong order."], "caution": "Some of these results are doubtful; see the notes after them.", "structure": {"cell": {"a": 4.476, "b": 21.922, "c": 4.475}, "sites": [["La", "4c", 0, 0.1919, 0.25], ["Hf", "4c", 0, 0.5481, 0.25], ["Hf", "4c", 0, 0.9529, 0.25], ["Sn", "4c", 0, 0.352, 0.25]], "relaxed_in": "r²SCAN", "starting_structure": "a guess, made by putting other elements into another crystal's structure, and relaxing or resizing it with learned potentials"}, "values": {"sites": {"La": {"Vzz_1e21_V_per_m2": -1.69, "asymmetry": 0.01, "Vzz_axis": "along b (towards a neighbouring Sn)", "isotope": "139La", "quadrupole_coupling_size_MHz": 8.41, "highest_NQR_line_MHz": 1.8}, "Hf1": {"Vzz_1e21_V_per_m2": -3.77, "asymmetry": 0.27, "isotope": "177Hf", "quadrupole_coupling_size_MHz": 307, "highest_NQR_line_MHz": 65.3}, "Hf2": {"Vzz_1e21_V_per_m2": -1.73, "asymmetry": 0.5, "isotope": "177Hf", "quadrupole_coupling_size_MHz": 141, "highest_NQR_line_MHz": 29.5}, "Sn": {"Vzz_1e21_V_per_m2": 1.52, "asymmetry": 0.04}}}, "ground_state": {"method": "r²SCAN", "program": "dft", "energy_above_hull_meV_per_atom": 0, "magnetic_order": "antiferromagnetic", "kind_of_order_is_decided_in_this_method": false}, "notes_on_the_results": {"notes": ["At Hf1, Hf2 and Sn, a coarser mesh of k-points may change the gradient by up to a quarter, or by 0.04 × 10²¹ V/m² where it is small.", "The remaining notes are on the crystal's structure and ground state.", "The magnetic order is undecided, since the lowest states are too close to rank with confidence."]}, "run_times": {"this_property": ["r²SCAN single point with electric field gradients, 2 runs (16 atoms, spin-polarised): 88 s (216 k-points) and 2.6 min (392 k-points) on 16 vCPUs (AMD EPYC)."]}}